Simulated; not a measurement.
{"formula": "C24H46Cl2P2Pd", "space_group": "P-1", "property": "spin–orbit splittings at the band edges", "method": {"name": "r²SCAN with spin–orbit coupling", "program": "dft", "known_error": "In our tests on 11 semiconductors with no atom heavier than tellurium, r²SCAN's split-off energies were typically 5% under the measured ones (in Carrier and Wei, arXiv:cond-mat/0403409), while its gaps are usually too narrow, and its spin splittings have had only one test against measurement (Sakano et al., arXiv:1205.3005)."}, "notes": ["The bands, and so the gap, were made self-consistent with spin–orbit coupling, with no atom moved.", "The crystal has an inversion, which with time reversal keeps every level twofold, so no band's spins are split.", "Coordinates of k are in the reciprocal axes of the conventional cell.", "The remaining notes are on the crystal's structure and ground state.", "In a crystal of molecules, the gap in r²SCAN+rVV10 was typically 35 to 45% narrower than by G₀W₀ in our tests."], "structure": {"cell": {"a": 7.691, "b": 7.72, "c": 10.982, "alpha": 97.36, "beta": 104.31, "gamma": 97.18}, "sites": [["Pd", "1a", 0, 0, 0], ["C", "2i", 0.0111, 0.3809, 0.2184], ["C", "2i", 0.0679, 0.1702, 0.3881], ["C", "2i", 0.0979, 0.4956, 0.7213], ["C", "2i", 0.1026, 0.9632, 0.6868], ["C", "2i", 0.148, 0.298, 0.312], ["C", "2i", 0.221, 0.5804, 0.6473], ["C", "2i", 0.2501, 0.8914, 0.7803], ["C", "2i", 0.3073, 0.7154, 0.011], ["C", "2i", 0.3071, 0.7798, 0.1488], ["C", "2i", 0.3444, 0.7528, 0.7197], ["C", "2i", 0.4383, 0.6982, 0.2445], ["C", "2i", 0.4388, 0.7673, 0.3809], ["P", "2i", 0.141, 0.8037, 0.8951], ["H", "2i", 0.0011, 0.3847, 0.6578], ["H", "2i", 0.0406, 0.2454, 0.4705], ["H", "2i", 0.0621, 0.0719, 0.742], ["H", "2i", 0.0868, 0.4555, 0.1644], ["H", "2i", 0.1736, 0.0947, 0.4277], ["H", "2i", 0.1392, 0.6024, 0.5559], ["H", "2i", 0.1794, 0.4361, 0.7964], ["H", "2i", 0.165, 0.0221, 0.619], ["H", "2i", 0.1693, 0.7487, 0.1599], ["H", "2i", 0.2262, 0.2286, 0.2564], ["H", "2i", 0.245, 0.4053, 0.3791], ["H", "2i", 0.2772, 0.5707, 0.9904], ["H", "2i", 0.3069, 0.4855, 0.6239], ["H", "2i", 0.3016, 0.7437, 0.3938], ["H", "2i", 0.3419, 0.9247, 0.1703], ["H", "2i", 0.3533, 1.0044, 0.8331], ["H", "2i", 0.4002, 0.5537, 0.2235], ["H", "2i", 0.4112, 0.8138, 0.6546], ["H", "2i", 0.4423, 0.754, 0.9977], ["H", "2i", 0.4542, 0.7226, 0.7947], ["H", "2i", 0.4244, 0.2731, 0.7678], ["H", "2i", 0.4864, 0.9102, 0.4045], ["H", "2i", 0.4735, 0.2952, 0.5494], ["Cl", "2i", 0.2202, 0.233, 0.9979]], "relaxed_in": "r²SCAN+rVV10", "starting_structure": "a measured one from the Crystallography Open Database"}, "values": {"r²SCAN_gap_without_the_coupling_eV": 2.87, "r²SCAN_gap_with_the_coupling_eV": 2.82, "valence_top_at": "near k = (0.33, 0.33, −0.67)", "conduction_bottom_at": "Γ", "valence_spin_splitting_meV": 0, "valence_spin_splitting_coefficient_α_eV_Å": 0, "conduction_spin_splitting_meV": 0, "conduction_spin_splitting_coefficient_α_eV_Å": 0}, "ground_state": {"method": "r²SCAN+rVV10", "program": "dft", "energy_above_hull_meV_per_atom": 54, "magnetic_order": "none"}, "notes_on_the_results": {"notes": ["Without the coupling, neither edge is a threefold level that lies clear of the other bands, so no split-off energy is given."]}, "run_times": {"this_property": ["r²SCAN single point, 2 runs (75 atoms): 12 s (18 k-points) and 71 s (72 k-points) on 16 vCPUs (Intel Xeon).", "r²SCAN single point with band energies, 2 runs (75 atoms, 18 k-points): 15 s (bands at 81 k-points) and 17 s (bands at 22 k-points) on 16 vCPUs.", "r²SCAN+SOC single point with band energies (75 atoms, 18 k-points, with a search for the band edges over many further k-points): 19 s on 16 vCPUs (AMD EPYC).", "Together these used 36 vCPU-minutes."]}}